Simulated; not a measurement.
{"material": "amorphous SiO₂/largely crystalline HfO₂ with an oxide layer of 50% Eu and 50% Rb", "family": "dipole layers between amorphous silica and largely crystalline hafnia", "design": {"dopant": "Eu", "codopant": "Rb", "share": 50}, "added_cations_1e14_per_cm2": {"Eu": 3.63, "Rb": 3.63}, "method": "Learned potentials made this structure. NEP89 quenched the two films, and PET-MAD relaxed them, and then, with every mass set to 25 u, melted the middle of the stack at 5000 K, held it at 3200 K for 4.5 ps, cooled it to 1400 K in 9 ps and then to 100 K, and relaxed it. r²SCAN in VASP at 420 eV (PAW, Γ point, dipole correction) then relaxed it for up to 12 steps, towards 0.12 eV/Å. Atoms tagged 0 stayed where the potentials put them, and those tagged 2 moved as one body. A threshold shift is the vacuum step of a blank, which is the same stack with a layer of HfO₂, less this stack's. The learned potential is poor for open 4f shells, so it melted Y in place of Eu, and only the DFT relaxation tells the two apart. There Eu is trivalent, with its 4f electrons held in the core, so their levels are left out of the gap. Our DFT code has no PAW file of Eu, Gd or Yb with 4f in the core, so VASP calculated these cells. The undoped ones are our DFT code's.", "check_against_measurements": "This method missed its check: for six elements, differences between mean shifts were 0.32 V off, where 0.25 was allowed and predicting no change gives 0.44. That supports a large change's direction, and not its size. The other quantities are unchecked. No measured shift was compared for Eu. No measured shift was compared for Rb.", "limits": "There is no silicon channel, gate metal or fixed charge, and the layer was put at the interface by hand. The potentials have no explicit long-range electrostatics. PET-MAD's energies favour large dipoles more than r²SCAN's do, so it probably exaggerates differences between layers. The slab's free faces can set its gap. The melt's height is fixed by an assumed volume for each oxide, which the added thickness mostly repeats.", "note": "This is one small glass. Its step scatters from glass to glass by 0.6 to 1.2 V, depending on the layer, so only the mean of many is a prediction. A state's shares are of its weight inside VASP's PAW spheres, and another division would give other shares.", "zero_of_the_shifts": "The blank only adds HfO₂ to HfO₂, which should shift nothing, yet its vacuum step lies 0.26 ± 0.05 V from that of the stack with no layer, for an unknown cause. So the zero of these shifts is unsure by about that much, and those from the blank were mostly more negative than the measured ones.", "threshold_shift_of_all_cells_V": {"mean": -1.35, "standard_error": 0.097, "cells": 124, "mean_from_the_stack_with_no_layer": -1.085}, "r2SCAN": {"vacuum_step_hafnia_less_silica_eV": 1.859, "slab_gap_eV": 2.117, "highest_filled_state_shares": {"O": 0.94, "Si": 0.0, "Hf": 0.05, "Rb": 0.0, "Eu": 0.01}, "lowest_empty_state_shares": {"O": 0.52, "Si": 0.47, "Hf": 0.0, "Rb": 0.01, "Eu": 0.0}, "threshold_shift_V": -3.681, "largest_force_left_eV_per_angstrom": 0.233, "dopants": {"Eu": {"effective_coordination_number": 4.84, "oxygen_bond_angstrom": 2.262, "share_of_its_oxygens_on_Si": 0.19, "share_of_its_oxygens_on_Hf": 0.75}, "Rb": {"effective_coordination_number": 5.05, "oxygen_bond_angstrom": 2.882, "share_of_its_oxygens_on_Si": 0.75, "share_of_its_oxygens_on_Hf": 0.25}}, "Si_O_Si_bridges": 45, "oxygens_on_one_Si": 6, "O_O_bonds": 0}, "structure_from_the_learned_potentials": {"cell_angstrom": [10.5, 10.5, 29.0], "elements": "O O Si O O O O O O Si Si Si Si O O Si O Si O O O Si Si O O Si O O Si O O O O Si O Si Si O O Si O O O O O O O O Si O O O Si O O O O Si Si Si Si O Si Si O O O O O Si O O Hf O O Hf O Hf Hf O O O Hf Hf O O Hf O Hf O Hf O O O Hf O Hf O O O O O Hf O O O O O O O O O O O O O O O O Hf O O Hf Hf O O O Hf O O Hf Hf O O O Hf O O Hf Hf O Hf Hf Hf O Rb Eu O O O O Eu Rb Rb O O Eu Rb Eu O", "tags": "1100100101001000111011101110101010011110011010010110010101100001001110102121212121212111222222121111122122221112111121111112112222112222122121221111111111111111", "positions_angstrom": [[0.137, 4.727, 12.016], [4.518, 8.677, 9.697], [0.344, 5.976, 6.03], [9.718, 9.804, 5.219], [4.033, 3.096, 10.319], [4.152, 6.838, 7.717], [7.251, 0.693, 5.103], [9.245, 6.633, 13.371], [0.529, 8.757, 7.337], [7.051, 9.718, 12.517], [0.458, 9.596, 8.71], [3.5, 6.407, 6.29], [7.709, 6.715, 12.84], [6.832, 5.11, 6.58], [0.654, 3.058, 7.762], [5.507, 4.121, 6.449], [7.123, 0.099, 9.496], [1.521, 8.654, 11.487], [7.976, 5.602, 8.984], [6.113, 8.684, 7.723], [1.551, 2.351, 10.137], [5.253, 3.787, 9.547], [7.062, 5.105, 10.233], [4.323, 5.068, 5.833], [9.548, 9.582, 9.579], [1.537, 9.974, 14.076], [6.52, 6.312, 13.815], [5.189, 3.599, 7.957], [0.378, 2.026, 9.079], [5.562, 2.706, 5.577], [1.238, 6.01, 14.114], [8.28, 10.356, 7.306], [3.228, 2.584, 14.997], [6.818, 10.139, 7.99], [4.544, 0.043, 5.187], [2.968, 1.987, 10.872], [2.673, 1.565, 13.947], [3.502, 0.502, 10.55], [6.769, 3.458, 10.138], [5.759, 1.071, 5.74], [3.595, 9.379, 7.337], [7.649, 5.616, 11.592], [2.809, 2.241, 12.446], [9.48, 6.137, 6.96], [1.098, 1.106, 14.368], [8.721, 3.647, 7.31], [3.735, 7.748, 5.328], [1.446, 8.981, 9.856], [0.486, 8.895, 5.703], [9.44, 1.74, 9.865], [0.902, 7.201, 11.769], [1.92, 6.02, 6.508], [4.563, 8.34, 8.141], [8.207, 0.168, 11.722], [1.916, 9.595, 5.258], [5.432, 5.392, 9.972], [0.292, 7.362, 5.134], [4.229, 9.598, 11.002], [8.608, 0.286, 10.158], [8.717, 0.44, 5.835], [3.476, 9.358, 5.709], [0.119, 4.393, 5.552], [10.071, 3.192, 6.546], [0.212, 6.052, 12.858], [9.642, 1.796, 5.833], [0.574, 0.648, 8.334], [0.921, 9.736, 12.535], [1.26, 8.819, 15.092], [7.429, 3.647, 18.852], [8.234, 5.179, 7.447], [5.565, 9.921, 11.809], [5.866, 0.78, 7.336], [6.73, 5.922, 22.37], [7.044, 8.407, 16.339], [4.981, 7.035, 22.079], [6.442, 5.37, 18.488], [6.728, 4.549, 23.842], [3.322, 5.175, 18.59], [1.482, 3.258, 23.47], [6.881, 6.132, 20.315], [3.231, 4.549, 23.841], [6.667, 1.357, 20.361], [8.481, 8.508, 23.466], [1.241, 2.665, 19.819], [1.483, 9.763, 21.884], [8.564, 1.44, 18.066], [4.868, 2.203, 19.637], [6.817, 5.101, 16.502], [3.229, 5.922, 22.368], [3.23, 9.799, 23.842], [10.231, 0.675, 22.366], [10.23, 4.551, 23.843], [3.231, 2.108, 23.897], [6.731, 7.358, 23.895], [1.765, 7.824, 19.863], [1.482, 4.513, 21.886], [8.908, 8.103, 16.898], [10.294, 6.656, 20.136], [1.505, 4.205, 18.457], [3.666, 7.37, 15.125], [3.554, 0.722, 20.303], [8.479, 4.513, 21.887], [8.481, 3.258, 23.47], [6.63, 8.759, 19.829], [10.231, 2.11, 23.894], [3.23, 7.358, 23.893], [4.981, 1.787, 22.08], [10.231, 7.361, 23.894], [5.198, 0.717, 18.273], [10.343, 6.795, 16.566], [8.376, 6.483, 18.283], [8.479, 9.763, 21.882], [2.747, 5.079, 16.45], [10.198, 1.081, 20.204], [3.128, 10.493, 13.875], [3.14, 3.246, 19.978], [8.48, 7.038, 22.079], [4.952, 3.911, 18.486], [3.022, 6.095, 20.306], [10.271, 0.145, 18.211], [9.987, 3.708, 19.688], [4.845, 6.44, 17.914], [8.453, 2.325, 19.881], [6.73, 0.672, 22.37], [10.14, 4.159, 16.675], [9.4, 10.009, 16.403], [10.23, 9.801, 23.836], [1.482, 8.508, 23.466], [4.98, 9.76, 21.885], [1.482, 1.79, 22.079], [8.223, 7.666, 20.02], [10.428, 5.539, 18.275], [4.982, 4.511, 21.884], [6.731, 2.108, 23.896], [6.731, 9.799, 23.841], [4.981, 8.506, 23.469], [1.717, 6.716, 18.148], [8.48, 1.789, 22.079], [3.23, 0.672, 22.37], [1.91, 6.872, 15.797], [1.48, 7.038, 22.078], [4.933, 9.728, 19.687], [10.23, 5.923, 22.37], [4.982, 3.257, 23.468], [3.139, 8.654, 11.769], [9.467, 2.413, 12.982], [5.605, 6.871, 15.793], [7.483, 8.185, 12.169], [1.164, 1.665, 18.019], [3.541, 8.492, 19.441], [9.013, 8.978, 18.693], [7.242, 0.212, 16.123], [3.751, 6.078, 12.642], [1.006, 5.499, 9.585], [7.545, 2.1, 15.261], [6.989, 10.114, 14.032], [1.598, 3.236, 16.431], [5.699, 3.372, 13.895], [8.164, 3.391, 16.748], [1.044, 9.34, 18.859]]}, "structure_after_r2SCAN": {"cell_angstrom": [10.5, 10.5, 29.0], "elements": "O O Si O O O O O O Si Si Si Si O O Si O Si O O O Si Si O O Si O O Si O O O O Si O Si Si O O Si O O O O O O O O Si O O O Si O O O O Si Si Si Si O Si Si O O O O O Si O O Hf O O Hf O Hf Hf O O O Hf Hf O O Hf O Hf O Hf O O O Hf O Hf O O O O O Hf O O O O O O O O O O O O O O O O Hf O O Hf Hf O O O Hf O O Hf Hf O O O Hf O O Hf Hf O Hf Hf Hf O Rb Eu O O O O Eu Rb Rb O O Eu Rb Eu O", "tags": "1100100101001000111011101110101010011110011010010110010101100001001110102121212121212111222222121111122122221112111121111112112222112222122121221111111111111111", "positions_angstrom": [[0.327, 4.822, 12.239], [4.531, 8.747, 9.683], [0.344, 5.976, 6.03], [9.718, 9.804, 5.219], [4.046, 3.179, 10.202], [4.152, 6.838, 7.717], [7.251, 0.693, 5.103], [9.326, 6.677, 13.458], [0.529, 8.757, 7.337], [7.089, 9.943, 12.623], [0.458, 9.596, 8.71], [3.5, 6.407, 6.29], [7.82, 6.916, 12.881], [6.832, 5.11, 6.58], [0.654, 3.058, 7.762], [5.507, 4.121, 6.449], [7.142, 0.106, 9.485], [1.556, 8.726, 11.444], [8.0, 5.65, 8.965], [6.113, 8.684, 7.723], [1.583, 2.351, 10.102], [5.294, 3.884, 9.538], [7.071, 5.263, 10.254], [4.323, 5.068, 5.833], [9.559, 9.624, 9.605], [1.527, 10.28, 13.832], [6.571, 6.562, 13.794], [5.189, 3.599, 7.957], [0.402, 2.03, 9.074], [5.562, 2.706, 5.577], [1.438, 6.265, 14.229], [8.28, 10.356, 7.306], [3.233, 2.812, 14.921], [6.818, 10.139, 7.99], [4.544, 0.043, 5.187], [3.025, 2.083, 10.831], [2.681, 1.843, 13.825], [3.571, 0.583, 10.572], [6.804, 3.609, 10.177], [5.759, 1.071, 5.74], [3.595, 9.379, 7.337], [7.702, 5.923, 11.525], [2.899, 2.52, 12.35], [9.48, 6.137, 6.96], [1.08, 1.386, 14.08], [8.721, 3.647, 7.31], [3.735, 7.748, 5.328], [1.467, 8.925, 9.792], [0.486, 8.895, 5.703], [9.444, 1.785, 9.819], [0.896, 7.323, 11.842], [1.92, 6.02, 6.508], [4.563, 8.34, 8.141], [8.189, 0.363, 11.72], [1.916, 9.595, 5.258], [5.452, 5.511, 9.916], [0.292, 7.362, 5.134], [4.274, 9.662, 11.023], [8.614, 0.344, 10.172], [8.717, 0.44, 5.835], [3.476, 9.358, 5.709], [0.119, 4.393, 5.552], [10.071, 3.192, 6.546], [0.356, 6.191, 13.025], [9.642, 1.796, 5.833], [0.574, 0.648, 8.334], [0.961, 9.974, 12.281], [1.22, 9.113, 14.831], [7.858, 4.49, 18.846], [8.234, 5.179, 7.447], [5.625, 9.905, 11.821], [5.866, 0.78, 7.336], [7.237, 6.786, 22.246], [7.574, 9.103, 16.341], [5.488, 7.9, 21.956], [6.914, 6.24, 18.405], [7.236, 5.413, 23.719], [3.777, 5.908, 18.499], [1.99, 4.122, 23.347], [7.332, 7.019, 20.213], [3.739, 5.413, 23.717], [7.152, 2.156, 20.238], [8.989, 9.373, 23.342], [1.74, 3.482, 19.74], [1.991, 10.628, 21.76], [9.009, 2.242, 18.014], [5.395, 3.056, 19.517], [7.291, 5.996, 16.457], [3.737, 6.786, 22.244], [3.738, 10.663, 23.718], [10.738, 1.54, 22.242], [10.738, 5.416, 23.719], [3.739, 2.972, 23.773], [7.239, 8.222, 23.771], [2.278, 8.6, 19.702], [1.99, 5.377, 21.763], [9.455, 8.898, 16.815], [10.799, 7.485, 20.044], [1.94, 4.999, 18.374], [3.885, 8.101, 15.027], [4.078, 1.615, 20.158], [8.987, 5.378, 21.764], [8.989, 4.122, 23.346], [7.114, 9.624, 19.635], [10.738, 2.974, 23.771], [3.738, 8.222, 23.769], [5.488, 2.651, 21.956], [10.738, 8.225, 23.77], [5.747, 1.534, 18.107], [10.771, 7.461, 16.588], [8.852, 7.297, 18.251], [8.987, 10.627, 21.758], [3.251, 5.692, 16.313], [10.692, 1.903, 20.113], [3.13, 10.764, 13.699], [3.654, 4.104, 19.804], [8.988, 7.902, 21.955], [5.451, 4.686, 18.26], [3.526, 6.918, 20.174], [10.74, 0.926, 18.158], [10.468, 4.504, 19.638], [5.267, 7.218, 17.813], [8.933, 3.144, 19.805], [7.238, 1.537, 22.246], [10.466, 4.914, 16.711], [9.89, 10.808, 16.366], [10.738, 10.666, 23.712], [1.99, 9.372, 23.343], [5.488, 10.624, 21.762], [1.99, 2.654, 21.956], [8.692, 8.518, 19.929], [10.832, 6.286, 18.3], [5.489, 5.375, 21.761], [7.239, 2.972, 23.772], [7.239, 10.663, 23.718], [5.489, 9.37, 23.345], [2.233, 7.443, 18.006], [8.988, 2.653, 21.955], [3.738, 1.537, 22.247], [2.232, 7.435, 15.754], [1.988, 7.902, 21.954], [5.42, 10.573, 19.611], [10.737, 6.788, 22.247], [5.489, 4.121, 23.344], [3.165, 8.707, 11.751], [9.285, 2.647, 12.983], [5.945, 7.741, 15.695], [7.721, 8.452, 12.36], [1.617, 2.456, 17.971], [4.028, 9.358, 19.337], [9.499, 9.791, 18.61], [7.463, 0.906, 16.372], [3.898, 6.15, 12.739], [0.68, 5.545, 9.762], [7.754, 2.696, 15.269], [6.952, 10.465, 14.096], [1.863, 3.971, 16.313], [5.477, 4.179, 15.212], [8.497, 4.145, 16.651], [1.523, 10.064, 18.634]]}, "run_times": ["melt and quench of 2 cells with the learned potential PET-MAD, 64 runs (160 atoms): 1,997 to 6,272 s each on 4 vCPUs (AMD EPYC, Intel Xeon).", "r²SCAN relaxation in VASP, 124 runs (160 atoms): 859 to 5,820 s each on 16 vCPUs (AMD EPYC, Intel Xeon).", "HSE06 single point in VASP, 4 runs (160 atoms): 1,174 to 1,704 s each on 16 vCPUs (AMD EPYC).", "r²SCAN relaxation in VASP, with no result as it passed its time limit: 24,004 s on 16 vCPUs (AMD EPYC)."]}